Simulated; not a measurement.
{"formula": "Cu2HfTe2S", "space_group": "C2/m", "property": "point defect", "of": {"defect": "N on S's site"}, "method": {"name": "r²SCAN supercell at one k-point, searched from several starting structures in PBEsol, corrected for its size, and set against HSE06's band edges", "program": "VASP 6.6.1, with our DFT code for the band edges and the permittivity, and pydefect 0.10.1 for the correction", "known_error": "Twenty-four acceptors' levels were 0.26 eV from measured ones on average, and mostly too deep; formation energies were 0.5 eV off for Schottky and Frenkel pairs, nearly all in halides, and a like calculation of neutral oxygen vacancies was 0.8 eV off; those tests had no host whose gap r²SCAN closes."}, "notes": ["The remaining notes are on the crystal's structure and ground state.", "r²SCAN puts Cu's and Ag's filled d levels too high, so such a compound's gap is typically 0.6 to 1.1 eV too narrow, and can close."], "caution": "Some of these results are doubtful; see the notes after them.", "structure": {"cell": {"a": 20.422, "b": 3.977, "c": 7.238, "beta": 103.85}, "sites": [["Cu", "4i", 0.0536, 0, 0.1445], ["Cu", "4i", 0.2872, 0, 0.5806], ["Hf", "4i", 0.3565, 0, 0.9692], ["Te", "4i", 0.0689, 0, 0.7899], ["Te", "4i", 0.2511, 0, 0.2164], ["S", "4i", 0.403, 0, 0.6972]], "relaxed_in": "r²SCAN", "starting_structure": "a calculated one from the Open Quantum Materials Database"}, "values": {"host_band_gap_eV": 0.4, "stable_charges": [0, -1], "transition_levels": [{"charges": "0/-1", "above_valence_band_eV": 0.02, "below_conduction_band_eV": 0.38, "kind": "shallow acceptor"}], "formation_energy_with_fermi_level_at_valence_band_top_eV": {"0": 2.59, "-1": 2.61}, "formation_energy_with_fermi_level_in_mid_gap_eV": 2.41, "growth_for_these_energies": {"favours_the_defect": "most", "chemical_potentials_from_elements_at_0_K_eV": {"N": -1.63, "S": -1.37}, "in_equilibrium_with": ["the phases into which the crystal would decompose, in its place", "elemental Cu", "solid Cu₇Te₄ from OQMD", "solid HfS₂ from the Materials Project", "solid Cu₂HfTe₃ from the Materials Project", "solid Hf₂N₂S (structure by analogy)"]}}, "ground_state": {"method": "r²SCAN", "program": "our DFT code", "energy_above_hull_meV_per_atom": 53, "magnetic_order": "none"}, "notes_on_the_results": {"notes": ["Charges from +1 to −1 were calculated, in a supercell of 48 atoms whose images lie 10.8 Å apart. There, at one mean-value k-point, away from Γ, VASP relaxed ten defect structures with PBEsol, and then, with r²SCAN, the best at each charge that the defect held. A relaxation stops, often at its first step in the second functional, once it is predicted to gain under 4 meV more in the first or 8 meV in the second, and that gain is counted. One that runs out of steps may have up to 50 meV left. The size correction (after Kumagai and Oba) uses a static permittivity of 10 to 26 by axis, from our DFT code's perturbation theory with r²SCAN. That functional gives this crystal a direct gap of only 0.38 eV, so the permittivity is a rough one, from a coarse k-mesh that avoids the points of high symmetry.", "Aligned by the mean electrostatic potential, HSE06's valence-band top lies 0.30 eV below r²SCAN's, and its conduction-band bottom 0.04 eV above r²SCAN's, whose gap is 0.06 eV with the supercell's settings. Spin–orbit coupling is left out, and may narrow that gap by up to a few tenths of an eV. Unless it is said below, a deep level stays put while those edges move, so its depth changes by that edge's shift.", "The level (0/−1) is shallow: no deeper state of its hole was found by a search that began in PBEsol, and a hydrogen-like model with a calculated band mass of 0.27 free-electron masses binds it by roughly 0.018 eV.", "At a charge of −1, it has 1 Hf at 1.91 Å and 3 Cu at 1.96 to 2.04 Å, where S had 3 Cu at 2.31 to 2.36 Å and 1 Hf at 2.38 Å, and lies 0.4 Å off the site.", "These energies put the crystal 53 meV per atom above its competing phases of other formulas, so it is taken as level with them, which narrows the chemical potentials' range or fixes them.", "With the Fermi level at the valence-band top, the formation energy is 4.85 eV at a charge of +1. By these runs that charge is never stable, and in a larger cell the defect may not keep it.", "N₂ is taken as no richer than at 1000 K and 1 bar, and all else is at 0 K. No growth is in equilibrium with so unstable a crystal. Its own atoms' chemical potentials are on average 0.05 eV higher than those that are used, and one element's may be many times that, which would shift the formation energies, but not the levels.", "With so narrow a gap in r²SCAN the bands are far from parabolic, so the band mass is rough, and so is a shallow level's depth. Only the nearest neighbours are listed, so longer bonds may be left out."]}, "run_times": {"this_property": ["Our DFT code, r²SCAN single point, 2 runs (12 atoms): 11 s (36 k-points) and 32 s (150 k-points) on 4 vCPUs (Intel Xeon).", "Our DFT code, r²SCAN single point with band energies, 2 runs (12 atoms, 96 k-points): 9 s (bands at 31 k-points) and 17 s (bands at 138 k-points) on 16 vCPUs (Intel Xeon).", "Our DFT code, r²SCAN single point with band energies, 4 runs (12 atoms): from 24 s (96 k-points, bands at 13 k-points) to 30 s (96 k-points, bands at 26 k-points) on 4 vCPUs (Intel Xeon), summing to 1.8 min.", "Our DFT code, HSE06 single point with band energies, 3 runs (12 atoms, 80 k-points): from 5.5 min (bands at 2 k-points) to 8.9 min (bands at 10 k-points) on 16 vCPUs (Intel Xeon), summing to 21 min.", "Our DFT code, HSE06 single point (12 atoms, 80 k-points): 3.6 min on 16 vCPUs (Intel Xeon).", "Our DFT code, r²SCAN DFPT permittivity and Born charges with their ground state (12 atoms, 36 k-points): 6.4 min on 16 vCPUs (Intel Xeon).", "Our DFT code, r²SCAN DFPT Γ-point phonons with their ground state (12 atoms, 36 k-points): 25 min on 16 vCPUs (Intel Xeon).", "pydefect, finite-size charge corrections, 9 runs: 2 to 3 s each on 4 vCPUs (AMD EPYC), summing to 26 s.", "Its runs, timed or not, include those on the perfect crystal, and any on an element, but not those behind its hull of competing phases."]}}